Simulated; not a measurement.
{"formula": "RbZn2P3O10", "space_group": "C2/c", "property": "spin–orbit splittings at the band edges", "method": {"name": "r²SCAN with spin–orbit coupling", "program": "dft", "known_error": "In our tests on 11 semiconductors with no atom heavier than tellurium, r²SCAN's split-off energies were typically 5% under the measured ones (in Carrier and Wei, arXiv:cond-mat/0403409), while its gaps are usually too narrow, and its spin splittings have had only one test against measurement (Sakano et al., arXiv:1205.3005)."}, "notes": ["The bands, and so the gap, were made self-consistent with spin–orbit coupling, with no atom moved.", "The crystal has an inversion, which with time reversal keeps every level twofold, so no band's spins are split.", "Coordinates of k are in the reciprocal axes of the conventional cell.", "The remaining notes are on the crystal's structure and ground state.", "The gap in r²SCAN is typically 20 to 30% too narrow, by our tests."], "values": {"r²SCAN_gap_without_the_coupling_eV": 5.02, "r²SCAN_gap_with_the_coupling_eV": 5.02, "valence_top_at": "near k = (0.67, 0, −0.42)", "conduction_bottom_at": "Γ", "valence_spin_splitting_meV": 0, "valence_spin_splitting_coefficient_α_eV_Å": 0, "conduction_spin_splitting_meV": 0, "conduction_spin_splitting_coefficient_α_eV_Å": 0}, "structure": {"cell": {"a": 12.581, "b": 9.235, "c": 9.42, "beta": 115.89}, "sites": [["Rb", "4e", 0, 0.2026, 0.25], ["Zn", "8f", 0.2312, 0.048, 0.0514], ["P", "4e", 0, 0.6002, 0.25], ["P", "8f", 0.1657, 0.1926, 0.7268], ["O", "8f", 0.0483, 0.2956, 0.6576], ["O", "8f", 0.0985, 0.4873, 0.8703], ["O", "8f", 0.1462, 0.0782, 0.8285], ["O", "8f", 0.1638, 0.1313, 0.5769], ["O", "8f", 0.2289, 0.21, 0.1821]], "relaxed_in": "r²SCAN", "starting_structure": "a guess, made by putting other elements into another crystal's structure, and relaxing or resizing it with learned potentials"}, "ground_state": {"method": "r²SCAN", "program": "dft", "energy_above_hull_meV_per_atom": 0, "magnetic_order": "none"}, "notes_on_the_results": {"notes": ["Without the coupling, neither edge is a threefold level that lies clear of the other bands, so no split-off energy is given."]}, "run_times": {"this_property": ["r²SCAN+SOC single point with band energies (32 atoms, 24 k-points, with a search for the band edges over many further k-points): 51 s on 16 vCPUs (Intel Xeon)."]}}